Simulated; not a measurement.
{"formula": "Mo2AsP", "space_group": "Imm2", "property": "Bader charges", "method": {"name": "r²SCAN, with Bader's analysis of the density", "program": "our DFT code", "known_error": "In our tests on over 100 crystals, our DFT code's and VASP's mean charges of an element differed by 0.01 e in the median, and by about 0.3 e at most, in perchlorates, where our DFT code's match a calculation with all the electrons."}, "notes": ["A Bader charge is not an oxidation state: in a salt it's usually smaller, and in an alloy it also counts how the atoms share the space.", "Our own script averages the atoms' charges, and gives any maximum of the density on a bond between two like atoms of a non-metal or metalloid to those atoms.", "Electrons between the atoms, as in an electride, count as an atom's unless the density has a maximum there."], "structure": {"cell": {"a": 3.27, "b": 3.272, "c": 11.453}, "sites": [["Mo", "2a", 0, 0, 0], ["Mo", "2b", 0, 0.5, 0.2631], ["As", "2a", 0, 0, 0.5891], ["P", "2b", 0, 0.5, 0.8398]], "relaxed_in": "r²SCAN", "starting_structure": "a calculated one from the Alexandria database"}, "values": {"mean_charges_e": {"Mo": 0.76, "As": -0.68, "P": -0.84}, "mean_basin_volumes_Å3": {"Mo": 14.3, "As": 17.0, "P": 15.7}}, "ground_state": {"method": "r²SCAN", "program": "our DFT code", "energy_above_hull_meV_per_atom": 68, "magnetic_order": "none"}, "run_times": {"this_property": ["Our DFT code, r²SCAN single point with Bader charges (4 atoms, 3,200 k-points): 29 s on 4 vCPUs (AMD EPYC)."]}}